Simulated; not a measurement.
{"formula": "Ba6Ag5Sn", "space_group": "Immm", "property": "orbital make-up of the electronic states", "method": {"name": "r²SCAN, with Löwdin's projections of the states", "program": "our DFT code", "known_error": "In our tests on 61 crystals, our DFT code and VASP agreed within 0.05 eV on a centre and 1 point on a share nine times in ten, but another choice of orbitals often changes a share by 10 to 60% of itself, and typically moves a centre by 0.1 eV, or by 0.3 for an early metal's d and 0.7 for a metal's p."}, "notes": ["Our DFT code projects the states on free atoms' orbitals, made orthogonal by Löwdin's method, and our own script averages over energy, so counts and shares are approximate.", "A shell's centre is the mean energy of the middle 80% of its filled states, over all its element's atoms, and its marks are the means around their 10% and 90% points. Its count includes its share of the bonds, so a formally empty shell has one too.", "Energies are from the Fermi level, and states are counted down to −12 eV, or −17 for Ba 5p, Sn 5s and Sn 5p. A shell may have gaps between its marks, so its centre is a mean and needn't be a level. Weight in a distant band can pull a mark far out, and the centre too.", "Densities of states are of both spins, and are converged to about 5%, except beside narrow peaks and in dips. Those at the Fermi level are averaged over about 0.1 eV, so beside a steep edge they take in its tail.", "The rest of the states lies in shells that aren't named, such as most elements' outer s, or in no orbital, as between the atoms. Most metals' empty p shells aren't projected on, so their neighbours' counts and shares take in part of that weight.", "The empty d shell of Ba is projected on for the shares, and not for the counts.", "The d shell of Ba is wide enough to take in part of the neighbours' states, so its weight at the Fermi level can be too high.", "These states are calculated without spin–orbit coupling, which would split Ba 5p and Sn 5p."], "structure": {"cell": {"a": 5.782, "b": 8.304, "c": 17.448}, "sites": [["Ba", "4g", 0, 0.2469, 0], ["Ba", "8l", 0, 0.2497, 0.3334], ["Ag", "2b", 0, 0.5, 0.5], ["Ag", "4i", 0, 0, 0.1669], ["Ag", "4j", 0.5, 0, 0.3347], ["Sn", "2c", 0.5, 0.5, 0]], "relaxed_in": "r²SCAN", "starting_structure": "a calculated one from the Alexandria database"}, "values": {"filled_shells": {"Ba 5p": {"electrons_per_atom": 6.0, "centre_eV": -14.32, "lower_mark_eV": -14.6, "upper_mark_eV": -14.1}, "Ag 4d": {"electrons_per_atom": 9.9, "centre_eV": -4.81, "lower_mark_eV": -5.0, "upper_mark_eV": -4.6}, "Sn 5s": {"electrons_per_atom": 1.8, "centre_eV": -6.7, "lower_mark_eV": -6.8, "upper_mark_eV": -5.3}, "Sn 5p": {"electrons_per_atom": 4.1, "centre_eV": -1.13, "lower_mark_eV": -3.3, "upper_mark_eV": -0.5}}, "states_at_the_fermi_level_per_eV_per_atom": 0.78, "mean_states_per_eV_per_atom_in_ranges_from_the_fermi_level": {"−1.5 to 0 eV": 0.48, "−0.3 to 0 eV": 0.64, "0 to 0.3 eV": 0.76, "0 to 1.5 eV": 0.84}, "shares_at_the_fermi_level_percent": {"Ba 5d": 63, "Sn 5p": 5, "Ag 4d": 2, "the rest": 30}, "states_at_the_fermi_level_per_eV_per_atom_of_its_element": {"Ba 5d": 0.98, "Ag 4d": 0.029, "Sn 5s": 0.026, "Sn 5p": 0.48}}, "ground_state": {"method": "r²SCAN", "program": "our DFT code", "energy_above_hull_meV_per_atom": 67, "magnetic_order": "none"}, "notes_on_the_results": {"notes": ["Within 1.5 eV of the Fermi level the density of states, per eV and atom and averaged over about 0.1 eV, is highest (1.29) at +1.20 eV. It stays above half of that from +0.78 to +1.43 eV. Within 1.5 eV of the Fermi level it is lowest (0.17) at the lower end of that range."]}, "run_times": {"this_property": ["Our DFT code, r²SCAN single point with density of states, 2 runs (12 atoms, 7×7×7 k-mesh, 12×12×12 k-mesh for the density of states): 84 to 92 s each on 16 vCPUs (AMD EPYC).", "Of these, the runs added for the analysis of the shells (methods run: r²SCAN) used 22 vCPU-minutes.", "Of these, the runs added for the analysis of the Fermi level (methods run: r²SCAN) used 25 vCPU-minutes.", "A calculation may also rest on runs that weren't added for it."]}}